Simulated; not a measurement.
{"series": "Ions by the loss of I from TaClₙI, in the gas", "what_changes": "the number of Cl ligands, n", "about": "These values are gathered from the members' own records, and the series may have further members that aren't given here. A pair of members is compared in the methods that have both. The methods disagree on it if two put it in opposite orders, each by more than any stated margin, and it's otherwise too close to tell if one is within that margin. Signs are counted likewise. A percentage is null where the mean size is within the margin. Agreement between methods doesn't show that they're right.", "quantities": [{"quantity": "the threshold at 0 K of dissociative attachment, with the electron on what is lost, in eV", "methods_and_checks": ["A threshold is the least energy that an electron has to bring for the parts at rest, with no barrier or resonance calculated, and a negative one means that the step gives out energy. Single points in PySCF, in a triple-zeta basis with diffuse functions (quadruple zeta for CCSD(T)), on ωB97X-D3(BJ) structures, with a shared spin–orbit shift and, unless the value is vertical, zero-point energy. A member may never have been made. Each ion has the lowest form that any start reached. Other isomers weren't searched for, and may lie lower. Thresholds of attachment aren't checked against measurements."], "members": [{"member": "e⁻ + TaI → Ta + I⁻", "note": "The methods disagree on the spin of TaI: the triplet is lower in ωB97M-V, by up to 0.12 eV. The relaxed TaI is taken as the quintet in every method. The spin–orbit shift, which is only rough for a transition metal's ions, is 0.26 eV for this value. Its own record has more doubts.", "PBE0-D3(BJ)": -0.18, "r²SCAN-D4": -0.05, "B2GP-PLYP-D3(BJ)": -0.42}, {"member": "e⁻ + TaCl2I → TaCl2 + I⁻", "note": "The methods disagree on the spin of TaCl2: the doublet is lower in ωB97M-V, by up to 0.03 eV. The relaxed TaCl2 is taken as the quartet in every method. The singlet of TaCl2I lies too close to its triplet to be sure of its spin.", "ωB97M-V": 0.35, "PBE0-D3(BJ)": 0.37, "r²SCAN-D4": 0.38, "B2GP-PLYP-D3(BJ)": 0.52, "CCSD(T)": 0.29}, {"member": "e⁻ + TaCl3I → TaCl3 + I⁻", "note": "The methods disagree on the spin of TaCl3: the triplet is lower in PBE0-D3(BJ), by up to 0.03 eV. The relaxed TaCl3 is taken as the singlet in every method. In ωB97M-V, TaCl3 is a mixture of spins (⟨S²⟩ is 0.43, against 0.00 for a pure singlet), and no energy is corrected for that.", "ωB97M-V": -0.19, "PBE0-D3(BJ)": 0.06, "r²SCAN-D4": -0.01, "B2GP-PLYP-D3(BJ)": 0.18, "CCSD(T)": -0.12}, {"member": "e⁻ + TaCl4I → TaCl4 + I⁻", "ωB97M-V": -1.0, "r²SCAN-D4": -0.73, "B2GP-PLYP-D3(BJ)": -0.51, "CCSD(T)": -0.83}]}, {"quantity": "the threshold at 0 K of dissociative ionisation, in eV", "methods_and_checks": ["A threshold is the least energy that an electron has to bring for the parts at rest, with no barrier or resonance calculated, and a negative one means that the step gives out energy. Single points in PySCF, in a triple-zeta basis with diffuse functions (quadruple zeta for CCSD(T)), on ωB97X-D3(BJ) structures, with a shared spin–orbit shift and, unless the value is vertical, zero-point energy. A member may never have been made. Each ion has the lowest form that any start reached. Other isomers weren't searched for, and may lie lower. The check that follows covers only the members that are marked as within it. On 16 measured thresholds of dissociative ionisation (of halomethanes, three hydrides and three carbonyls), ωB97M-V is off by a mean of 0.25 eV (2.1%), which passes the limit of 3% that was set beforehand, as do its trends."], "members": [{"member": "e⁻ + TaI → Ta⁺ + I + 2 e⁻", "note": "The methods disagree on the spin of TaI: the triplet is lower in ωB97M-V, by up to 0.12 eV. The relaxed TaI is taken as the quintet in every method. The spin–orbit shift, which is only rough for a transition metal's ions, is 0.36 eV for this value. Its own record has more doubts.", "ωB97M-V": 9.89, "PBE0-D3(BJ)": 10.19, "r²SCAN-D4": 10.2, "B2GP-PLYP-D3(BJ)": 10.11, "CCSD(T)": 9.92}, {"member": "e⁻ + TaCl2I → TaCl2⁺ + I + 2 e⁻", "note": "The spin–orbit shift, which is only rough for a transition metal's ions, is 0.33 eV for this value. The singlet of TaCl2I lies too close to its triplet to be sure of its spin.", "ωB97M-V": 11.0, "PBE0-D3(BJ)": 11.1, "r²SCAN-D4": 11.07, "B2GP-PLYP-D3(BJ)": 11.14, "CCSD(T)": 11.05}, {"member": "e⁻ + TaCl3I → TaCl3⁺ + I + 2 e⁻", "ωB97M-V": 10.43, "PBE0-D3(BJ)": 10.55, "r²SCAN-D4": 10.48, "B2GP-PLYP-D3(BJ)": 10.59, "CCSD(T)": 10.42}, {"member": "e⁻ + TaCl4I → TaCl4⁺ + I + 2 e⁻", "ωB97M-V": 9.18, "PBE0-D3(BJ)": 9.34, "r²SCAN-D4": 9.29, "B2GP-PLYP-D3(BJ)": 9.43, "CCSD(T)": 9.24}], "agreement": {"margin": 0.05, "all methods": {"on_each_member's_sign": {"agree": 4, "disagree": 0}, "on_each_pair's_order": {"agree": 6, "disagree": 0}}, "PBE0-D3(BJ) against ωB97M-V": {"on_each_member's_sign": {"agree": 4, "disagree": 0}, "on_each_pair's_order": {"agree": 6, "disagree": 0}, "mean_difference": 0.17, "mean_absolute_difference_as_percent_of_the_mean_size": 1.7, "mean_absolute_difference_in_changes_between_members_as_percent_of_their_mean_size": 10.7}, "r²SCAN-D4 against ωB97M-V": {"on_each_member's_sign": {"agree": 4, "disagree": 0}, "on_each_pair's_order": {"agree": 6, "disagree": 0}, "mean_difference": 0.135, "mean_absolute_difference_as_percent_of_the_mean_size": 1.3, "mean_absolute_difference_in_changes_between_members_as_percent_of_their_mean_size": 13.7}, "B2GP-PLYP-D3(BJ) against ωB97M-V": {"on_each_member's_sign": {"agree": 4, "disagree": 0}, "on_each_pair's_order": {"agree": 6, "disagree": 0}, "mean_difference": 0.192, "mean_absolute_difference_as_percent_of_the_mean_size": 1.9, "mean_absolute_difference_in_changes_between_members_as_percent_of_their_mean_size": 6.5}, "CCSD(T) against ωB97M-V": {"on_each_member's_sign": {"agree": 4, "disagree": 0}, "on_each_pair's_order": {"agree": 6, "disagree": 0}, "mean_difference": 0.0325, "mean_absolute_difference_as_percent_of_the_mean_size": 0.4, "mean_absolute_difference_in_changes_between_members_as_percent_of_their_mean_size": 3.8}}}, {"quantity": "the threshold at 0 K of dissociative attachment, with the electron on what remains, in eV", "methods_and_checks": ["A threshold is the least energy that an electron has to bring for the parts at rest, with no barrier or resonance calculated, and a negative one means that the step gives out energy. Single points in PySCF, in a triple-zeta basis with diffuse functions (quadruple zeta for CCSD(T)), on ωB97X-D3(BJ) structures, with a shared spin–orbit shift and, unless the value is vertical, zero-point energy. A member may never have been made. Each ion has the lowest form that any start reached. Other isomers weren't searched for, and may lie lower. Thresholds of attachment aren't checked against measurements."], "members": [{"member": "e⁻ + TaI → Ta⁻ + I", "note": "The methods disagree on the spin of TaI: the triplet is lower in ωB97M-V, by up to 0.12 eV. The relaxed TaI is taken as the quintet in every method. The spin–orbit shift, which is only rough for a transition metal's ions, is 0.26 eV for this value. Its own record has more doubts.", "ωB97M-V": 2.4, "PBE0-D3(BJ)": 2.65, "r²SCAN-D4": 2.73, "B2GP-PLYP-D3(BJ)": 2.7, "CCSD(T)": 2.31}, {"member": "e⁻ + TaCl2I → TaCl2⁻ + I", "note": "The methods disagree on the spin of TaCl2⁻: the singlet is lower in r²SCAN-D4, by up to 0.10 eV. The relaxed TaCl2⁻ is taken as the triplet in every method. The singlet of TaCl2I lies too close to its triplet to be sure of its spin.", "ωB97M-V": 1.58, "PBE0-D3(BJ)": 2.0, "r²SCAN-D4": 2.18, "B2GP-PLYP-D3(BJ)": 1.87, "CCSD(T)": 1.61}, {"member": "e⁻ + TaCl3I → TaCl3⁻ + I", "note": "The doublet of TaCl3⁻ lies too close to its quartet to be sure of its spin.", "ωB97M-V": 1.47, "PBE0-D3(BJ)": 1.61, "r²SCAN-D4": 1.71, "B2GP-PLYP-D3(BJ)": 1.85, "CCSD(T)": 1.52}, {"member": "e⁻ + TaCl4I → TaCl4⁻ + I", "note": "The spin–orbit shift, which is only rough for a transition metal's ions, is 0.32 eV for this value. The singlet of TaCl4⁻ lies too close to its triplet to be sure of its spin.", "ωB97M-V": 0.0, "PBE0-D3(BJ)": 0.42, "r²SCAN-D4": 0.57, "B2GP-PLYP-D3(BJ)": 0.66, "CCSD(T)": 0.29}], "agreement": {"margin": 0.05, "all methods": {"on_each_member's_sign": {"agree": 3, "disagree": 0, "too_close_to_tell": 1}, "on_each_pair's_order": {"agree": 5, "disagree": 0, "too_close_to_tell": 1}}, "PBE0-D3(BJ) against ωB97M-V": {"on_each_member's_sign": {"agree": 3, "disagree": 0, "too_close_to_tell": 1}, "on_each_pair's_order": {"agree": 6, "disagree": 0}, "mean_difference": 0.307, "mean_absolute_difference_as_percent_of_the_mean_size": 22.6, "mean_absolute_difference_in_changes_between_members_as_percent_of_their_mean_size": 13.8}, "r²SCAN-D4 against ωB97M-V": {"on_each_member's_sign": {"agree": 3, "disagree": 0, "too_close_to_tell": 1}, "on_each_pair's_order": {"agree": 6, "disagree": 0}, "mean_difference": 0.435, "mean_absolute_difference_as_percent_of_the_mean_size": 31.9, "mean_absolute_difference_in_changes_between_members_as_percent_of_their_mean_size": 18.1}, "B2GP-PLYP-D3(BJ) against ωB97M-V": {"on_each_member's_sign": {"agree": 3, "disagree": 0, "too_close_to_tell": 1}, "on_each_pair's_order": {"agree": 5, "disagree": 0, "too_close_to_tell": 1}, "mean_difference": 0.408, "mean_absolute_difference_as_percent_of_the_mean_size": 29.9, "mean_absolute_difference_in_changes_between_members_as_percent_of_their_mean_size": 16.3}, "CCSD(T) against ωB97M-V": {"on_each_member's_sign": {"agree": 3, "disagree": 0, "too_close_to_tell": 1}, "on_each_pair's_order": {"agree": 6, "disagree": 0}, "mean_difference": 0.07, "mean_absolute_difference_as_percent_of_the_mean_size": 8.4, "mean_absolute_difference_in_changes_between_members_as_percent_of_their_mean_size": 15.9}}}]}